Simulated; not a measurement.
{"series": "Fe through openings in monolayer GaSe", "what_changes": "the opening", "about": "These values are gathered from the members' own records, and the series may have further members that aren't given here. A pair of members is compared in the methods that have both. The methods disagree on it if two put it in opposite orders, each by more than any stated margin, and it's otherwise too close to tell if one is within that margin. Signs are counted likewise. A percentage is null where the mean size is within the margin. Agreement between methods doesn't show that they're right.", "quantities": [{"quantity": "the barrier for one neutral atom to pass through, from where it lands on the upper face (0 where it falls into the opening; a low one can hide a deep trap, as it leaves out the energy to get away), in eV", "methods_and_checks": ["Plane-wave PAW DFT in our DFT code, on a neutral, free-standing sheet. r²SCAN+rVV10 (in TaS₂ and NbS₂, rev-vdW-DF2) relaxed the minima and paths, which the learned potential PET-MAD-S 1.6 proposed, and the other functionals are single points at its structures. The barriers are unchecked, as we found no measured one for a metal's passage through a known opening. Against related measurements, mostly on supported sheets or bulk crystals, r²SCAN+rVV10 missed two of our marks. Taking a top under the free atom's energy plus 0.3 eV as passable, it gave 4 of 5 reported outcomes (3 of them inferred with DFT's help), but not the only one that was blocked, Au at bilayer silica. For K on graphene it gave a binding 46% (0.46 eV) stronger, and a height just over 7% lower, than those on graphite, against marks of 25% and 7%. It met our marks on 6 bond lengths in graphene's holes (1.2% off on average; 4 are EXAFS fits of N-doped carbon powders) and on adatoms' sites and magnetism (5 of 6 right, but not Co's site). The search can miss a lower path or minimum. A second one, with other random starts and twice the effort, moved 5 of 58 random cases' barriers by over 0.1 eV: one down by 0.4 eV (53%), and four up by 8 to 14%. Another learned potential led DFT to a barrier over 0.1 eV lower in 2 of 27 (by 4 to 5%), and to such a deeper minimum in 1 of 28 (by 7% of its binding). Cells about twice as large moved 10 barriers by 0.05 eV on average (1.5% of their mean, but 45% of the smallest), and their binding energies by up to 7%, though the cases that depend most on the k-mesh weren't among them. In 4 cases VASP, on the same structures, differed by up to 0.02 eV in the barrier (at most 8%) and up to 0.13 eV in the binding energy (29% of that one)."], "members": [{"member": "no defect", "note": "From above the atom can stop at a height of 4.0 Å, but a way that never rises more than 0.1 eV above that leads on to a minimum that is 1.16 eV lower, in r²SCAN+rVV10 on the coarser k-mesh, if the spin changes freely. So that minimum is taken as the landing. A trap lies on the path, out of which the atom has to climb about 1.4 eV in r²SCAN+rVV10, more than the barrier from above.", "r²SCAN+rVV10": 0.56, "HSE06+rVV10": 0.46, "rev-vdW-DF2": 0.56, "RPBE": 0.63}, {"member": "one Se vacancy in the upper face", "note": "A trap lies on the path, out of which the atom has to climb about 2.6 eV in r²SCAN+rVV10, more than the barrier from above. On the way from below the atom meets a trap, out of which it has to climb about 1.9 eV in r²SCAN+rVV10, more than the barrier from that side.", "r²SCAN+rVV10": 1.31, "HSE06+rVV10": 1.3, "rev-vdW-DF2": 0.98, "RPBE": 1.06}], "agreement": {"margin": 0.1, "all methods": {"on_each_member's_sign": {"agree": 2, "disagree": 0}, "on_each_pair's_order": {"agree": 1, "disagree": 0}}, "HSE06+rVV10 against r²SCAN+rVV10": {"on_each_member's_sign": {"agree": 2, "disagree": 0}, "on_each_pair's_order": {"agree": 1, "disagree": 0}, "mean_difference": -0.055, "mean_absolute_difference_as_percent_of_the_mean_size": 5.9, "mean_absolute_difference_in_changes_between_members_as_percent_of_their_mean_size": 12.0}, "rev-vdW-DF2 against r²SCAN+rVV10": {"on_each_member's_sign": {"agree": 2, "disagree": 0}, "on_each_pair's_order": {"agree": 1, "disagree": 0}, "mean_difference": -0.165, "mean_absolute_difference_as_percent_of_the_mean_size": 17.6, "mean_absolute_difference_in_changes_between_members_as_percent_of_their_mean_size": 44.0}, "RPBE against r²SCAN+rVV10": {"on_each_member's_sign": {"agree": 2, "disagree": 0}, "on_each_pair's_order": {"agree": 1, "disagree": 0}, "mean_difference": -0.09, "mean_absolute_difference_as_percent_of_the_mean_size": 17.1, "mean_absolute_difference_in_changes_between_members_as_percent_of_their_mean_size": 42.7}}}, {"quantity": "the atom's binding energy in the deepest minimum that was found at the opening with the sheet's atoms in their places, from the free atom (positive where it binds), in eV", "methods_and_checks": ["Plane-wave PAW DFT in our DFT code, on a neutral, free-standing sheet. r²SCAN+rVV10 (in TaS₂ and NbS₂, rev-vdW-DF2) relaxed the minima and paths, which the learned potential PET-MAD-S 1.6 proposed, and the other functionals are single points at its structures. The barriers are unchecked, as we found no measured one for a metal's passage through a known opening. Against related measurements, mostly on supported sheets or bulk crystals, r²SCAN+rVV10 missed two of our marks. Taking a top under the free atom's energy plus 0.3 eV as passable, it gave 4 of 5 reported outcomes (3 of them inferred with DFT's help), but not the only one that was blocked, Au at bilayer silica. For K on graphene it gave a binding 46% (0.46 eV) stronger, and a height just over 7% lower, than those on graphite, against marks of 25% and 7%. It met our marks on 6 bond lengths in graphene's holes (1.2% off on average; 4 are EXAFS fits of N-doped carbon powders) and on adatoms' sites and magnetism (5 of 6 right, but not Co's site). The search can miss a lower path or minimum. A second one, with other random starts and twice the effort, moved 5 of 58 random cases' barriers by over 0.1 eV: one down by 0.4 eV (53%), and four up by 8 to 14%. Another learned potential led DFT to a barrier over 0.1 eV lower in 2 of 27 (by 4 to 5%), and to such a deeper minimum in 1 of 28 (by 7% of its binding). Cells about twice as large moved 10 barriers by 0.05 eV on average (1.5% of their mean, but 45% of the smallest), and their binding energies by up to 7%, though the cases that depend most on the k-mesh weren't among them. In 4 cases VASP, on the same structures, differed by up to 0.02 eV in the barrier (at most 8%) and up to 0.13 eV in the binding energy (29% of that one)."], "members": [{"member": "no defect", "r²SCAN+rVV10": 2.92, "HSE06+rVV10": 1.95, "rev-vdW-DF2": 3.15, "RPBE": 2.5}, {"member": "one Se vacancy in the upper face", "r²SCAN+rVV10": 4.53, "HSE06+rVV10": 3.48, "rev-vdW-DF2": 4.58, "RPBE": 3.86}], "agreement": {"margin": 0.1, "all methods": {"on_each_member's_sign": {"agree": 2, "disagree": 0}, "on_each_pair's_order": {"agree": 1, "disagree": 0}}, "HSE06+rVV10 against r²SCAN+rVV10": {"on_each_member's_sign": {"agree": 2, "disagree": 0}, "on_each_pair's_order": {"agree": 1, "disagree": 0}, "mean_difference": -1.01, "mean_absolute_difference_as_percent_of_the_mean_size": 27.1, "mean_absolute_difference_in_changes_between_members_as_percent_of_their_mean_size": 5.0}, "rev-vdW-DF2 against r²SCAN+rVV10": {"on_each_member's_sign": {"agree": 2, "disagree": 0}, "on_each_pair's_order": {"agree": 1, "disagree": 0}, "mean_difference": 0.14, "mean_absolute_difference_as_percent_of_the_mean_size": 3.8, "mean_absolute_difference_in_changes_between_members_as_percent_of_their_mean_size": 11.2}, "RPBE against r²SCAN+rVV10": {"on_each_member's_sign": {"agree": 2, "disagree": 0}, "on_each_pair's_order": {"agree": 1, "disagree": 0}, "mean_difference": -0.545, "mean_absolute_difference_as_percent_of_the_mean_size": 14.6, "mean_absolute_difference_in_changes_between_members_as_percent_of_their_mean_size": 15.5}}}]}